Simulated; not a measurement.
{"formula": "Ag2Al2Te3S", "space_group": "C2", "property": "Pockels effect", "method": {"name": "r²SCAN perturbation theory for χ⁽²⁾, the Raman tensors and the Born charges, and r²SCAN+rVV10 finite displacements for the vibrations at Γ, in a clamped cell at 0 K and at low optical frequency", "program": "The DFT code, with our own scripts for combining those by Veithen, Gonze and Ghosez's formula", "known_error": "In our tests on ten bulk crystals with gaps over 1.5 eV in r²SCAN, a main entry was typically 16% from the measured one and 0.6 to 1.3 times it, but three or four times off against films of AlN and GaN, and other entries were rougher."}, "notes": ["r is in Voigt's notation, with x along a, y along b and z normal to both. Symmetry gives the entries that aren't listed, and all change sign in the inverted crystal.", "Each largest value is over all polarisations of the light and directions of the field. The field's sense, which isn't given, is the one that makes r positive, and its parts' signs follow that.", "A field E changes the refractive index n by −n³rE/2.", "The electrons' and the ions' parts are given for the six largest entries only.", "The values leave out spin–orbit coupling.", "The remaining notes are on the crystal's structure and ground state.", "r²SCAN+rVV10 puts Cu's and Ag's filled d levels too high, so such a compound's gap is typically 0.6 to 1.1 eV too narrow, and can close."], "values": {"largest_r_pm_per_V": 3.66, "largest_n3r_pm_per_V": 70.4, "largest_n3r_over_the_permittivity_along_the_field_pm_per_V": 7.45, "of_the_largest_r": {"light_polarised": "at θ = 46° from z and φ = 62° from x", "field": "at θ = 33° from z and φ = 64° from x", "electrons_part_pm_per_V": 2.86, "ions_part_pm_per_V": 0.8, "clamped_permittivity_along_the_field": 9.45, "vibrations_that_give_most": [{"frequency_cm-1": 216, "part_pm_per_V": 0.35, "kinetic_energy": "88% on S"}, {"frequency_cm-1": 120, "part_pm_per_V": 0.17, "kinetic_energy": "62% on Te and 30% on Ag"}]}, "r_pm_per_V": {"r43": -2.42, "r63": -2.2, "r12": 2.02, "r32": -1.99, "r52": -1.89, "r41": -1.77, "r61": 1.62, "r22": -0.37}, "electrons_parts_pm_per_V": {"r43": -1.72, "r63": -1.6, "r12": 1.25, "r32": -1.72, "r52": -1.6, "r41": -1.53}, "ions_parts_pm_per_V": {"r43": -0.7, "r63": -0.6, "r12": 0.77, "r32": -0.27, "r52": -0.28, "r41": -0.24}, "refractive_indices_for_light_polarised": {"at θ = 88° from z and φ = 180° from x": 2.622, "at θ = 2° from z and φ = 0° from x": 2.685, "along b": 2.687}}, "structure": {"cell": {"a": 12.931, "b": 6.252, "c": 6.12, "beta": 116.75}, "sites": [["Ag", "4c", 0.1121, 0, 0.8313], ["Al", "4c", 0.1183, 0.4647, 0.3849], ["Te", "2a", 0, 0.7032, 0], ["Te", "4c", 0.2476, 0.2207, 0.2635], ["S", "2b", 0, 0.2751, 0.5]], "relaxed_in": "r²SCAN+rVV10", "starting_structure": "a calculated one, made by putting other elements into a structure from the Materials Project or the Crystallography Open Database and relaxing it with the learned potential PET-OMat"}, "ground_state": {"method": "r²SCAN+rVV10", "program": "dft", "energy_above_hull_meV_per_atom": 37, "magnetic_order": "none"}, "notes_on_the_results": {"notes": ["The electrons' response keeps r²SCAN's own gap, which is about 1.7 eV on its k-mesh, though a mesh can miss the band edges. The cell is clamped, as above its acoustic resonances, so the part that a piezoelectric strain adds is left out.", "The product n³r is largest for about the same light and field as r.", "The ratio of n³r to the clamped permittivity along the field is largest for about the same light and field as r."]}, "run_times": {"this_property": ["r²SCAN DFPT Raman tensors and χ⁽²⁾ with their ground state (8 atoms, 4×4×4 k-mesh, 7×7×7 k-mesh for the density and further k-points of its own for the field's response): 7.8 min on 16 vCPUs (AMD EPYC).", "r²SCAN+rVV10 finite-difference Γ-point phonons with their ground state (8 atoms, 72 k-points): 88 s on 16 vCPUs (AMD EPYC).", "r²SCAN DFPT permittivity and Born charges with their ground state (8 atoms, 72 k-points, further k-points of its own for the field's response): 35 s on 16 vCPUs (AMD EPYC).", "Together these used 2.6 vCPU-hours."]}}